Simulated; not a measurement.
{"formula": "Hf3Fe8Ga", "space_group": "R3m", "property": "magnetocrystalline anisotropy and orbital moments", "method": {"name": "r²SCAN with spin–orbit coupling, in the projected form, by second variation, summed by tetrahedra, without the spins' canting", "program": "dft", "known_error": "On 20 ferromagnetic metals in our tests, given their measured structures and orders, it had the measured easy direction for 16 and the anisotropy constant within a factor of two for 10, but another order can reverse its sign. r²SCAN has no unique form for spins that can tilt. On 60 random magnets with small cells, in the DFT code but with smearing, older PAW data and coarser k-meshes, the spin–orbit part in its multicollinear form, which we trust less, differed from the projected form's by a median of 21%, and had the other sign for 6."}, "notes": ["With so heavy an element, second variation can be a third off a self-consistent result.", "The anisotropy is for 0 K, and includes the dipolar energy. We haven't tested the orbital moments against measurements.", "An element's sites are numbered as they come in the structure.", "The remaining notes are on the crystal's structure and ground state.", "r²SCAN puts the magnetic metals Cr, Fe and Co too low in energy beside many of their compounds, so one that has been made can seem unstable, most of all where that element is among its competing phases.", "r²SCAN can give a metal moments that are too large, or that the real one lacks, and can choose the wrong order."], "values": {"anisotropy_constant_MJ_per_m3": -0.41, "anisotropy_energy_meV_per_magnetic_atom": -0.053, "easy_plane_at_right_angles_to": "c", "direction_is_clear_of_the_k_point_error": true, "field_that_turns_it_out_of_the_plane_T": 0.96, "spin_magnetisation_T": 1.07, "orbital_moments_μB": {"spins along c": {"Hf1": -0.046, "Hf2": -0.035, "Hf3": -0.047, "Fe1": 0.063, "Fe2": 0.06, "Fe3": 0.049, "Fe4": 0.048, "Ga": -0.003}, "spins along a": {"Hf1": -0.054, "Hf2": -0.041, "Hf3": -0.041, "Fe1": 0.05, "Fe2": 0.042, "Fe3": 0.052, "Fe4": 0.053, "Ga": -0.002}}}, "structure": {"cell": {"a": 4.919, "c": 24.044}, "sites": [["Hf", "3a", 0, 0, 0], ["Hf", "3a", 0, 0, 0.1274], ["Hf", "3a", 0, 0, 0.5064], ["Fe", "3a", 0, 0, 0.3146], ["Fe", "3a", 0, 0, 0.8149], ["Fe", "9b", 0.1664, 0.8336, 0.3979], ["Fe", "9b", 0.1676, 0.8324, 0.8987], ["Ga", "3a", 0, 0, 0.6299]], "relaxed_in": "r²SCAN", "starting_structure": "a calculated one from the Alexandria database"}, "ground_state": {"method": "r²SCAN", "program": "dft", "energy_above_hull_meV_per_atom": 37, "magnetic_order": "ferrimagnetic"}, "notes_on_the_results": {"notes": ["Spin–orbit coupling is added to the collinear state by second variation. In r²SCAN the spin moments within atomic spheres are Hf1 −0.56, Hf2 −0.56, Hf3 −0.52, Fe1 2.41, Fe2 2.44, Fe3 2.42, Fe4 2.40, Ga −0.10 μB. The magnetic atoms are taken to be those of Fe1, Fe2, Fe3 and Fe4.", "The spins lie in the plane at right angles to c. Along c they cost 0.053 meV per magnetic atom more, so K = −0.41 MJ/m³, to within about 0.04 from the k-points and how they are summed.", "In meV per magnetic atom, the energy along a less that along c is made of −0.042 from spin–orbit coupling in second variation with smearing, −0.012 from removing the smearing and +0.000 from the dipolar fields between the atoms (without a sample's shape). Half the change in each element's spin–orbit energy is Hf −0.020, Fe −0.013, Ga −0.006. That splits what two elements cause together equally between them, and would add up to the first part if second order were exact.", "Orbital moments are means over a site's atoms, projected on orthogonalised (Löwdin) atomic orbitals, in second variation, and positive where parallel to the atom's spin.", "As a magnet it has no easy axis, and so no magnetic hardness.", "The dipolar part is summed over the spin density of the run without spin–orbit coupling. It leaves out each atom's field on itself, taking an atom to be all the points that lie nearest to it.", "In its projected form, r²SCAN sees the spin density only along the direction that is being tested, so a tilt of the spins away from that direction has no exchange field. Symmetry lets the spins cant when they lie along some of these directions. The projected form leaves out the energy of that canting, which can exceed the whole anisotropy, and reverse its sign.", "The finest k-mesh has 6,912 points. The directions' energies are summed on it by tetrahedra, which have no smearing but converge more slowly with the k-mesh. The density, the spin and orbital moments and the elements' shares have a Gaussian smearing of 0.1 eV. The PAW data and the cutoff, of 561 eV, are the defaults of the DFT code."]}, "run_times": {"this_property": ["r²SCAN single point (12 atoms, 256 k-points, spin-polarised): 2.6 min on 8 vCPUs (Intel Xeon).", "NumPy and SciPy, dipolar sum over the spin density: 11 s on 8 vCPUs (Intel Xeon).", "r²SCAN single point with force-theorem magnetic anisotropy, continued from the converged state, 2 runs (12 atoms, 256 k-points, spin-polarised): 12 min (2,048-point k-mesh for the non-self-consistent bands) and 18 min (6,912-point k-mesh for the non-self-consistent bands) on 8 vCPUs (Intel Xeon).", "Together these used 4.4 vCPU-hours."]}}